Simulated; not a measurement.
{"formula": "Ca2BiVO6", "space_group": "Cmc2_1", "property": "infrared spectrum", "method": {"name": "r²SCAN, from the harmonic vibrations at Γ and the Born charges", "program": "dft", "known_error": "In our tests of r²SCAN on 200 measured infrared and Raman lines of 41 crystals, half of the frequencies were within 1.6% and nine in ten within 7%, soft ones worst, but no intensity was compared with a measurement."}, "notes": ["By symmetry, the optical modes are 13A2, seen in Raman spectra alone; and 16A1 + 12B1 + 16B2, seen in both Raman and infrared spectra.", "Only a few kinds of bond are examined in naming a mode's motion, so it may also stretch others.", "The lines are at their harmonic, transverse frequencies. Stability away from Γ wasn't calculated. Intensities are areas, averaged over directions and for a mole of the formula as it's written. A relative one has the largest as 100, and is null where symmetry forbids the line. Brackets give the direction of the field that is absorbed. Only the main shares of the kinetic energy are given.", "r²SCAN can greatly overstate the polar distortion of a salt of Pb or Bi, and the frequencies and the static permittivity may then be well off.", "The values leave out spin–orbit coupling."], "values": {"infrared_active_lines": 44, "strongest_line_cm-1": 794, "its_intensity_km_per_mol": 1276, "total_intensity_km_per_mol": 7276, "highest_polar_longitudinal_frequency_cm-1": 876, "lines": [{"frequency_cm-1": 71, "symmetry": "A2", "relative_intensity": null, "raman_active": true, "kinetic_energy": "Bi 75%, Ca 15%"}, {"frequency_cm-1": 84, "symmetry": "A1 (∥ c)", "relative_intensity": 4, "raman_active": true, "kinetic_energy": "Bi 43%, O 30%, V 17%"}, {"frequency_cm-1": 101, "symmetry": "B1 (∥ a)", "relative_intensity": 0, "raman_active": true, "kinetic_energy": "O 33%, Bi 32%, V 19%"}, {"frequency_cm-1": 106, "symmetry": "B2 (∥ b)", "relative_intensity": 2, "raman_active": true, "kinetic_energy": "Bi 44%, O 22%, V 18%"}, {"frequency_cm-1": 123, "symmetry": "A2", "relative_intensity": null, "raman_active": true, "kinetic_energy": "Ca 47%, O 32%, Bi 16%"}, {"frequency_cm-1": 125, "symmetry": "B2 (∥ b)", "relative_intensity": 8, "raman_active": true, "kinetic_energy": "Ca 33%, O 26%, V 21%"}, {"frequency_cm-1": 131, "symmetry": "B1 (∥ a)", "relative_intensity": 0, "raman_active": true, "kinetic_energy": "Ca 68%, O 31%"}, {"frequency_cm-1": 135, "symmetry": "A1 (∥ c)", "relative_intensity": 0, "raman_active": true, "kinetic_energy": "Bi 45%, O 37%"}, {"frequency_cm-1": 140, "symmetry": "A2", "relative_intensity": null, "raman_active": true, "kinetic_energy": "O 60%, V 18%, Ca 16%"}, {"frequency_cm-1": 142, "symmetry": "A1 (∥ c)", "relative_intensity": 0, "raman_active": true, "kinetic_energy": "Bi 44%, O 31%, Ca 18%"}, {"frequency_cm-1": 150, "symmetry": "B2 (∥ b)", "relative_intensity": 2, "raman_active": true, "kinetic_energy": "Bi 70%"}, {"frequency_cm-1": 150, "symmetry": "A1 (∥ c)", "relative_intensity": 4, "raman_active": true, "kinetic_energy": "O 43%, Ca 34%, V 21%"}, {"frequency_cm-1": 152, "symmetry": "A2", "relative_intensity": null, "raman_active": true, "kinetic_energy": "O 52%, Ca 33%"}, {"frequency_cm-1": 156, "symmetry": "B1 (∥ a)", "relative_intensity": 4, "raman_active": true, "kinetic_energy": "O 53%, Ca 46%"}, {"frequency_cm-1": 178, "symmetry": "B1 (∥ a)", "relative_intensity": 9, "raman_active": true, "kinetic_energy": "O 55%, Ca 30%"}, {"frequency_cm-1": 181, "symmetry": "B2 (∥ b)", "relative_intensity": 15, "raman_active": true, "kinetic_energy": "Ca 41%, O 35%, V 23%"}, {"frequency_cm-1": 183, "symmetry": "A2", "relative_intensity": null, "raman_active": true, "kinetic_energy": "O 51%, Ca 48%"}, {"frequency_cm-1": 187, "symmetry": "A1 (∥ c)", "relative_intensity": 3, "raman_active": true, "kinetic_energy": "Ca 43%, O 39%"}, {"frequency_cm-1": 219, "symmetry": "A2", "relative_intensity": null, "raman_active": true, "kinetic_energy": "Ca 51%, O 36%"}, {"frequency_cm-1": 219, "symmetry": "A1 (∥ c)", "relative_intensity": 10, "raman_active": true, "kinetic_energy": "Ca 50%, O 40%"}, {"frequency_cm-1": 231, "symmetry": "B2 (∥ b)", "relative_intensity": 2, "raman_active": true, "kinetic_energy": "O 88%", "motion": "turns VO₄ groups"}, {"frequency_cm-1": 236, "symmetry": "B1 (∥ a)", "relative_intensity": 10, "raman_active": true, "kinetic_energy": "O 79%, Ca 19%", "motion": "turns VO₄ groups"}, {"frequency_cm-1": 236, "symmetry": "A2", "relative_intensity": null, "raman_active": true, "kinetic_energy": "Ca 63%, O 37%"}, {"frequency_cm-1": 250, "symmetry": "B2 (∥ b)", "relative_intensity": 0, "raman_active": true, "kinetic_energy": "Ca 78%"}, {"frequency_cm-1": 262, "symmetry": "B2 (∥ b)", "relative_intensity": 3, "raman_active": true, "kinetic_energy": "Ca 81%"}, {"frequency_cm-1": 268, "symmetry": "B1 (∥ a)", "relative_intensity": 19, "raman_active": true, "kinetic_energy": "Ca 62%, O 29%"}, {"frequency_cm-1": 271, "symmetry": "A1 (∥ c)", "relative_intensity": 39, "raman_active": true, "kinetic_energy": "O 88%", "motion": "stretches Bi–O"}, {"frequency_cm-1": 286, "symmetry": "A1 (∥ c)", "relative_intensity": 0, "raman_active": true, "kinetic_energy": "Ca 66%, O 27%"}, {"frequency_cm-1": 291, "symmetry": "B1 (∥ a)", "relative_intensity": 0, "raman_active": true, "kinetic_energy": "O 67%, Ca 30%"}, {"frequency_cm-1": 312, "symmetry": "A1 (∥ c)", "relative_intensity": 17, "raman_active": true, "kinetic_energy": "O 83%, Ca 16%"}, {"frequency_cm-1": 313, "symmetry": "A2", "relative_intensity": null, "raman_active": true, "kinetic_energy": "O 85%", "motion": "stretches Bi–O"}, {"frequency_cm-1": 321, "symmetry": "B2 (∥ b)", "relative_intensity": 3, "raman_active": true, "kinetic_energy": "O 98%", "motion": "bends VO₄ groups"}, {"frequency_cm-1": 329, "symmetry": "A1 (∥ c)", "relative_intensity": 67, "raman_active": true, "kinetic_energy": "O 74%, Ca 21%"}, {"frequency_cm-1": 349, "symmetry": "A1 (∥ c)", "relative_intensity": 3, "raman_active": true, "kinetic_energy": "O 82%, V 16%", "motion": "bends VO₄ groups"}, {"frequency_cm-1": 354, "symmetry": "A2", "relative_intensity": null, "raman_active": true, "kinetic_energy": "O 92%", "motion": "stretches Bi–O"}, {"frequency_cm-1": 360, "symmetry": "B2 (∥ b)", "relative_intensity": 17, "raman_active": true, "kinetic_energy": "O 74%, V 19%", "motion": "bends VO₄ groups"}, {"frequency_cm-1": 363, "symmetry": "A2", "relative_intensity": null, "raman_active": true, "kinetic_energy": "O 95%", "motion": "bends VO₄ groups"}, {"frequency_cm-1": 366, "symmetry": "B1 (∥ a)", "relative_intensity": 34, "raman_active": true, "kinetic_energy": "O 85%", "motion": "stretches Bi–O"}, {"frequency_cm-1": 376, "symmetry": "B1 (∥ a)", "relative_intensity": 0, "raman_active": true, "kinetic_energy": "O 96%", "motion": "bends VO₄ groups"}, {"frequency_cm-1": 398, "symmetry": "A2", "relative_intensity": null, "raman_active": true, "kinetic_energy": "O 87%", "motion": "bends VO₄ groups"}, {"frequency_cm-1": 400, "symmetry": "B1 (∥ a)", "relative_intensity": 10, "raman_active": true, "kinetic_energy": "O 95%", "motion": "stretches Bi–O"}, {"frequency_cm-1": 405, "symmetry": "A1 (∥ c)", "relative_intensity": 0, "raman_active": true, "kinetic_energy": "O 79%, V 20%", "motion": "bends VO₄ groups"}, {"frequency_cm-1": 418, "symmetry": "B2 (∥ b)", "relative_intensity": 13, "raman_active": true, "kinetic_energy": "O 86%"}, {"frequency_cm-1": 449, "symmetry": "B2 (∥ b)", "relative_intensity": 0, "raman_active": true, "kinetic_energy": "O 93%", "motion": "stretches Bi–O"}, {"frequency_cm-1": 472, "symmetry": "B2 (∥ b)", "relative_intensity": 9, "raman_active": true, "kinetic_energy": "O 92%"}, {"frequency_cm-1": 474, "symmetry": "B1 (∥ a)", "relative_intensity": 9, "raman_active": true, "kinetic_energy": "O 90%"}, {"frequency_cm-1": 492, "symmetry": "A2", "relative_intensity": null, "raman_active": true, "kinetic_energy": "O 97%", "motion": "stretches Bi–O"}, {"frequency_cm-1": 524, "symmetry": "A1 (∥ c)", "relative_intensity": 0, "raman_active": true, "kinetic_energy": "O 96%", "motion": "stretches Bi–O"}, {"frequency_cm-1": 565, "symmetry": "B2 (∥ b)", "relative_intensity": 9, "raman_active": true, "kinetic_energy": "O 96%", "motion": "stretches Bi–O"}, {"frequency_cm-1": 793, "symmetry": "B2 (∥ b)", "relative_intensity": 70, "raman_active": true, "kinetic_energy": "O 68%, V 32%", "motion": "stretches V–O antisymmetrically"}, {"frequency_cm-1": 794, "symmetry": "A1 (∥ c)", "relative_intensity": 100, "raman_active": true, "kinetic_energy": "O 62%, V 37%", "motion": "stretches V–O antisymmetrically"}, {"frequency_cm-1": 800, "symmetry": "B1 (∥ a)", "relative_intensity": 71, "raman_active": true, "kinetic_energy": "O 66%, V 34%", "motion": "stretches V–O antisymmetrically"}, {"frequency_cm-1": 818, "symmetry": "B2 (∥ b)", "relative_intensity": 2, "raman_active": true, "kinetic_energy": "O 73%, V 27%", "motion": "stretches V–O antisymmetrically"}, {"frequency_cm-1": 833, "symmetry": "A1 (∥ c)", "relative_intensity": 0, "raman_active": true, "kinetic_energy": "O 68%, V 31%", "motion": "stretches V–O antisymmetrically"}, {"frequency_cm-1": 848, "symmetry": "A2", "relative_intensity": null, "raman_active": true, "kinetic_energy": "O 67%, V 32%", "motion": "stretches V–O antisymmetrically"}, {"frequency_cm-1": 849, "symmetry": "A1 (∥ c)", "relative_intensity": 1, "raman_active": true, "kinetic_energy": "O 99%", "motion": "stretches V–O symmetrically"}, {"frequency_cm-1": 859, "symmetry": "B2 (∥ b)", "relative_intensity": 0, "raman_active": true, "kinetic_energy": "O 90%", "motion": "stretches V–O"}]}, "structure": {"cell": {"a": 8.877, "b": 11.937, "c": 5.545}, "sites": [["Ca", "8b", 0.1965, 0.1064, 0], ["Bi", "4a", 0, 0.4099, 0.0139], ["V", "4a", 0, 0.1836, 0.4523], ["O", "4a", 0, 0.0534, 0.3216], ["O", "4a", 0, 0.1825, 0.7621], ["O", "8b", 0.1525, 0.496, 0.7532], ["O", "8b", 0.1559, 0.2475, 0.3343]], "relaxed_in": "r²SCAN", "starting_structure": "a calculated one from the Materials Project"}, "ground_state": {"method": "r²SCAN", "program": "dft", "energy_above_hull_meV_per_atom": 0, "magnetic_order": "none"}, "notes_on_the_results": {"notes": ["The Born charges, as means over directions and each element's atoms, are 2.59 for Ca, 3.56 for Bi, 3.40 for V and −2.02 for O. A line's dipole needn't follow from the mean Born charges, since their principal values run from 2.67 to 4.95 for Bi and from −3.77 to −1.14 for O.", "The remaining notes are on the crystal's structure and ground state.", "Without spin–orbit coupling, a wide gap in r²SCAN of an oxide of Bi is typically within about 10% of the measured edge of absorption."]}, "run_times": {"this_property": ["r²SCAN DFPT Γ-point phonons, permittivity and Born charges with their ground state (20 atoms, 36 k-points, further k-points of its own for the field's response): 6 s on one H100 GPU."]}}